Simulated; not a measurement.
{"formula": "Na6InBr8", "space_group": "Fm-3m", "property": "band gap", "method": {"name": "HSE06, without phonons or spin–orbit coupling", "program": "dft", "known_error": "We have no test on such magnets, and in our tests on 44 magnetic insulators of 3d metals HSE06 missed the measured gap by 0.7 eV on average."}, "notes": ["Whether the gap is direct is judged in the zone of the magnetic cell, which is twice as large as the crystal's primitive cell and folds its bands.", "HSE06 with spin–orbit coupling isn't set up here for magnets.", "Spin–orbit coupling, which is left out, may change this gap.", "The remaining notes are on the crystal's structure and ground state.", "r²SCAN+rVV10 can choose the wrong magnetic order, or give one to a crystal that really has none."], "structure": {"cell": {"a": 11.794}, "sites": [["Na", "24d", 0, 0.25, 0.25], ["In", "4a", 0, 0, 0], ["Br", "8c", 0.25, 0.25, 0.25], ["Br", "24e", 0.2471, 0, 0]], "relaxed_in": "r²SCAN+rVV10", "starting_structure": "a calculated one from the Alexandria database"}, "values": {"band_gap_eV": 0.62, "gap_type": "indirect", "least_direct_gap_eV": 1.0, "band_gap_with_spin_orbit_eV": null, "sizes_of_the_largest_moments_within_atomic_spheres_μB": {"In": 0.34}}, "ground_state": {"method": "r²SCAN+rVV10", "program": "dft", "energy_above_hull_meV_per_atom": 40, "band_gap_eV": 0.15, "magnetic_order": "antiferromagnetic"}, "run_times": {"this_property": ["HSE06 single point with band energies, 2 runs (30 atoms, 8 k-points, bands at 4 k-points, spin-polarised): 56 to 77 s each on 32 vCPUs (Intel Xeon)."]}}